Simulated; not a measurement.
{"formula": "CsY2InS4", "space_group": "P-6m2", "property": "band gap", "method": {"name": "HSE06, without phonons or spin–orbit coupling, but for the values that name the coupling", "program": "dft", "known_error": "In our tests on 150 semiconductors to which it gave 1 to 4 eV, HSE06 missed the measured gap by 0.3 eV on average, and was up to about 1 eV too narrow in ionic ones."}, "structure": {"cell": {"a": 4.009, "c": 15.467}, "sites": [["Cs", "1a", 0, 0, 0], ["Y", "2h", "1/3", "2/3", 0.2606], ["In", "1f", "2/3", "1/3", 0.5], ["S", "2g", 0, 0, 0.3572], ["S", "2i", "2/3", "1/3", 0.1643]], "relaxed_in": "r²SCAN+rVV10", "starting_structure": "a calculated one from the Open Quantum Materials Database"}, "values": {"band_gap_eV": 2.22, "gap_type": "indirect", "valence_top_at": "A", "conduction_bottom_at": "M", "least_direct_gap_eV": 2.88, "least_direct_gap_at": "L", "band_gap_with_spin_orbit_eV": 2.22}, "ground_state": {"method": "r²SCAN+rVV10", "program": "dft", "energy_above_hull_meV_per_atom": 49, "band_gap_eV": 1.73, "magnetic_order": "none"}, "notes_on_the_results": {"notes": ["Spin–orbit coupling doesn't change the gap in r²SCAN on this structure, and so is taken not to change HSE06's."]}, "run_times": {"this_property": ["HSE06 single point with band energies (8 atoms, 72 k-points, bands at 1 k-point): 26 s on 16 vCPUs (Intel Xeon).", "r²SCAN single point, 2 runs (8 atoms): 7 s (72 k-points) and 11 s (243 k-points) on 4 vCPUs (Intel Xeon).", "r²SCAN single point with band energies, 2 runs (8 atoms, 72 k-points): 21 s (bands at 25 k-points) and 29 s (bands at 48 k-points) on 4 vCPUs (Intel Xeon).", "r²SCAN+SOC single point with band energies (8 atoms, 72 k-points, with a search for the band edges over many further k-points): 27 s on 16 vCPUs (Intel Xeon).", "Together these used 19 vCPU-minutes.", "Of these, the runs added for a study of the band edges with spin–orbit coupling (methods run: r²SCAN, r²SCAN+SOC) used 12 vCPU-minutes.", "A calculation may also rest on runs that weren't added for it."]}}